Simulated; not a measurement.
{"formula": "NaMnSi2O6", "space_group": "C2/c", "property": "orbital make-up of the electronic states", "method": {"name": "r²SCAN+U (U = 1.7 eV on Mn), with Löwdin's projections of the states", "program": "our DFT code", "known_error": "In our tests on eleven compounds of Cr to Ni, VASP's U, which acts on other orbitals than our DFT code's, gave the d states 1 to 9 points more of the valence edge, in one made the lowest empty state another band's, and moved the d states' centre up by up to 0.4 eV and the anion's p down by up to 0.6 in the five where those were compared, while another choice of orbitals often changes a share by 10 to 60% of itself."}, "notes": ["Our DFT code projects the states on free atoms' orbitals, made orthogonal by Löwdin's method, and our own script averages over energy, so counts and shares are approximate.", "A shell's centre is the mean energy of the middle 80% of its filled states, over all its element's atoms, and its marks are the means around their 10% and 90% points. Its count includes its share of the bonds, so a formally empty shell has one too.", "What a shell has below the lowest energy that is counted, as in the 2s bands of N, O and F, is left out, so its count can be short.", "Energies are from the valence-band top, and states are counted down to −12 eV. A shell may have gaps between its marks, so its centre is a mean and needn't be a level. Weight in a distant band can pull a mark far out, and the centre too.", "The U lowers the filled states of the shell that it acts on and raises the empty ones, so these figures depend on its size.", "The shares of the highest filled and the lowest empty state are means over any states that are degenerate with them. Those within 0.3 eV can differ, since a flatter band nearby can outweigh that state.", "The rest of the states lies in shells that aren't named, such as most elements' outer s, or in no orbital, as between the atoms. Most metals' empty p shells aren't projected on, so their neighbours' counts and shares take in part of that weight.", "The remaining notes are on the crystal's structure and ground state.", "In our tests on oxides, the gap in r²SCAN with a U missed measured ones by 0.5 eV on average, and was about as often too wide as too narrow.", "r²SCAN+U can choose the wrong magnetic order, or give one to a crystal that really has none."], "caution": "The crystal's structure or ground state is in some doubt; see the notes after the results.", "values": {"filled_shells": {"Mn 3d": {"electrons_per_atom": 4.9, "centre_eV": -3.73, "lower_mark_eV": -6.1, "upper_mark_eV": -1.0}, "Si 3p": {"electrons_per_atom": 0.9, "centre_eV": -5.6, "lower_mark_eV": -7.8, "upper_mark_eV": -2.7}, "O 2p": {"electrons_per_atom": 5.2, "centre_eV": -3.78, "lower_mark_eV": -7.1, "upper_mark_eV": -1.6}}, "shares_within_0.3_eV_of_the_valence_band_top_percent": {"O 2p": 54, "Mn 3d": 40, "Si 3p": 1, "the rest": 4}, "shares_within_0.3_eV_of_the_conduction_band_bottom_percent": {"Mn 3d": 59, "O 2p": 30, "Si 3p": 2, "the rest": 9}, "shares_of_the_highest_filled_state_percent": {"O 2p": 59, "Mn 3d": 37, "Si 3p": 1, "the rest": 3}, "shares_of_the_lowest_empty_state_percent": {"Mn 3d": 62, "O 2p": 24, "Si 3p": 3, "the rest": 11}, "other_spins_edge_below_the_valence_band_top_eV": 1.32, "other_spins_edge_above_the_conduction_band_bottom_eV": 2.23, "top_and_bottom_have_opposite_spins": false}, "structure": {"cell": {"a": 9.523, "b": 8.618, "c": 5.369, "beta": 105.1}, "sites": [["Na", "4e", 0, 0.2022, 0.25], ["Mn", "4e", 0, 0.5937, 0.25], ["Si", "8f", 0.2055, 0.0885, 0.7522], ["O", "8f", 0.1183, 0.4234, 0.1636], ["O", "8f", 0.1387, 0.2596, 0.695], ["O", "8f", 0.1435, 0.0082, 0.98]], "relaxed_in": "r²SCAN+U (U = 1.7 eV on Mn)", "starting_structure": "a measured one from the Crystallography Open Database"}, "ground_state": {"method": "r²SCAN+U", "program": "our DFT code", "energy_above_hull_meV_per_atom": 0, "magnetic_order": "ferromagnetic"}, "notes_on_the_results": {"notes": ["The remaining notes are on the crystal's structure and ground state.", "The electrons with a U may settle in several states, and this is the lowest that a search found in this cell."]}, "run_times": {"this_property": ["Our DFT code, r²SCAN+U single point with density of states (20 atoms, 80 k-points, 891-point k-mesh for the density of states, spin-polarised): 54 s on 16 vCPUs (AMD EPYC)."]}}